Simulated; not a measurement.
{"formula": "Li3Ag(NO3)4", "space_group": "R32", "property": "relaxed structure and formation energy", "method": {"name": "r²SCAN", "program": "dft", "known_error": "On oxides and halides in our tests, it missed measured formation enthalpies by 0.07 eV per atom and volumes by 1% on average. Its competing phases and elements may have used any of our builds. Put on one zero, their energies agreed within 0.13 meV per atom in nine of ten, but about one magnetic run in fifty ended in another state."}, "notes": ["A learned potential took the relaxation's first steps, and DFT finished it. No distortion of lower symmetry was looked for, except any that an order of spins or orbitals brings, so the crystal may be unstable against one.", "The hull is built from a list of measured and predicted phases of these elements, in the same method. Most of those were relaxed by a learned potential and then loosely by DFT, which in a few left the potential's cell as it was.", "In our tests the cohesive energies of 22 transition metals missed by 0.4 eV per atom on average, and a compound carries its elements' errors in proportion.", "A label such as N1 counts that element's sites, in the structure's order.", "The formation energy is relative to bcc Li, fcc Ag, N₂ molecules and O₂ molecules.", "Our list of phases has no other structure of this formula, so none was compared.", "r²SCAN puts Cu's and Ag's filled d levels too high, so such a compound's gap is typically 0.8 to 1.5 eV too narrow, and can close."], "values": {"formation_energy_eV_per_atom": -0.836, "energy_above_hull_meV_per_atom": 10, "cohesive_energy_eV_per_atom": 3.88, "band_gap_eV": 2.68, "gap_is_direct": false, "least_direct_gap_eV": 2.71, "density_g_per_cm3": 2.99, "volume_Å3_per_atom": 10.45, "magnetic_order": "none", "dimensions_of_bonding": 3, "is_polar": false, "nearest_neighbours_Å": {"N–O": 1.25, "Li–O": 2.05, "Ag–O": 2.45}, "neighbours": {"Li": "6 O (2 at 2.05, 2 at 2.16 and 2 at 2.18 Å) [LiO₆ octahedron, angles 77 to 100°]", "Ag": "6 O at 2.45 Å [AgO₆ trigonal prism]", "N1 and N2": "3 O at 1.25 Å", "O1 and O2": "1 N at 1.25 Å and 2 Li at 2.16 to 2.18 Å", "O3": "1 N at 1.25 Å, 1 Li at 2.05 Å and 1 Ag at 2.45 Å"}, "shortest_distances_of_other_pairs_Å": {"Li–Li": 3.4, "Li–Ag": 3.82}, "lowest_mixture_of_other_formulas": [{"formula": "LiNO3", "space_group": "R-3c", "share_of_atoms": 0.75, "formation_energy_eV_per_atom": -1.028, "structure_is_from": "the Materials Project"}, {"formula": "AgNO3", "space_group": "Pbca", "share_of_atoms": 0.25, "formation_energy_eV_per_atom": -0.3, "structure_is_from": "the Materials Project"}], "energy_above_that_mixture_meV_per_atom": 10}, "structure": {"cell": {"a": 9.645, "c": 7.784}, "sites": [["Li", "9d", 0.5349, 0, 0], ["Ag", "3a", 0, 0, 0], ["N", "3b", 0, 0, 0.5], ["N", "9e", 0.4622, 0, 0.5], ["O", "9e", 0.5917, 0, 0.5], ["O", "9e", 0.8703, 0, 0.5], ["O", "18f", -0.0003, 0.2046, 0.8146]], "relaxed_in": "r²SCAN", "before_relaxation": {"source": "a calculated one from the Alexandria database", "space_group": "R32", "cell": {"a": 9.816, "c": 8.015}, "sites": [["Li", "9d", 0.5327, 0, 0], ["Ag", "3a", 0, 0, 0], ["N", "3b", 0, 0, 0.5], ["N", "9e", 0.4644, 0, 0.5], ["O", "9e", 0.5933, 0, 0.5], ["O", "9e", 0.8709, 0, 0.5], ["O", "18f", 0.0023, 0.2052, 0.8159]]}}, "notes_on_the_results": {"notes": ["Through its 6 O, Li shares edges with 2 Li, and corners with 2 Ag and 6 N. Through its 6 O, Ag shares corners with 6 Li and 6 N. Through its 3 O, N1 shares corners with 6 Li. Through its 3 O, N2 shares corners with 4 Li and 2 Ag.", "No moments survive from a start with parallel spins.", "The band gap is indirect, from a point near k = (0, 1, 0.09) to the zone-boundary point k = (0, 1, 0.5). The least direct gap lies at a point near k = (0, 1, 0.29). Here k is in the reciprocal axes of the conventional cell."]}, "run_times": {"relaxation_and_ground_state": ["The learned potential PET-MAD, first guess at the structure, which DFT may not use (20 atoms): 13 s on 4 vCPUs (AMD EPYC).", "r²SCAN single point, 2 runs (20 atoms): 11 s (54 k-points, spin-polarised) and 17 s (176 k-points) on 4 vCPUs.", "r²SCAN relaxation (20 atoms, 54 k-points, 6 steps): 13 s on 4 vCPUs (AMD EPYC).", "r²SCAN single point with band energies (20 atoms, 54 k-points, bands at 64 k-points): 12 s on 16 vCPUs (Intel Xeon).", "r²SCAN single point with band energies, 2 runs (20 atoms, 54 k-points): 14 s (bands at 12 k-points) and 16 s (bands at 22 k-points) on 4 vCPUs (Intel Xeon).", "Together these used 8.8 vCPU-minutes."]}}